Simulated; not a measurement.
{"formula": "CrP4", "space_group": "C2/c", "property": "relaxed structure and ground state", "method": {"name": "OFR2", "program": "VASP 6.6.1", "in_general": "The crystal is relaxed with density functional theory in VASP, a plane-wave PAW code, using OFR2, a meta-GGA functional that takes the density's Laplacian in place of the orbitals' kinetic energy, with spin. DFT starts from a learned potential's guess (PET-MAD or PET-OMat) where that lies near the starting structure, and from the starting structure too where the guess goes far. A few collinear magnetic orders are tried wherever a moment survives, and the relaxation keeps the starting symmetry unless such an order lowers it. All this is at 0 K, for perfectly ordered crystals, without zero-point energy, spin–orbit coupling, a Hubbard U or long-range dispersion forces. VASP gives the energies, forces and stresses, and our own optimiser moves the atoms and the cell, with the stress corrected for the finite cutoff. In our tests 14 of 17 magnets with up to four atoms gave a result, for 4 to 38 core-hours each, and most larger ones hadn't after three hours on 16 CPUs. Its stress missed its energy's slope by enough to move the volumes of elemental H, Mn and Fe by 4 to 5%, and its forces on Zr were noisy by up to 0.08 eV/Å. Two elements that it doesn't take here converged in it to energies that seem too low by over 0.1 eV per atom, and a compound could do the same.", "caveats": ["In our tests this functional took one or more elements, which it isn't run on, to energies that seem too low by over 0.1 eV per atom. A compound could do the same."]}, "values": {"volume_Å3_per_atom": 14.82, "density_g_per_cm3": 3.94, "formation_energy_eV_per_atom": -0.309, "band_gap_eV": 0.0, "magnetic_order": "none"}, "structure": {"cell": {"a": 5.181, "b": 10.706, "c": 5.706, "beta": 110.52}, "sites": [["Cr", "4e", 0, 0.0603, 0.25], ["P", "8f", 0.2268, 0.2814, 0.8091], ["P", "8f", 0.2282, 0.4112, 0.3238]], "relaxed_in": "OFR2", "starting_structure": "a calculated one from the Materials Project", "before_relaxation": {"space_group": "C2/c", "cell": {"a": 5.174, "b": 10.696, "c": 5.725, "beta": 110.62}, "sites": [["Cr", "4e", 0, 0.061, 0.25], ["P", "8f", 0.2263, 0.2801, 0.8097], ["P", "8f", 0.2274, 0.4114, 0.3226]]}}, "notes_on_the_results": {"notes": ["Relaxed CrP₄: space group C2/c, 10 atoms in the primitive cell, 14.82 Å³ per atom, 3.94 g/cm³", "Neighbours: Cr has 6 P (2 at 2.26, 2 at 2.31 and 2 at 2.36 Å) [CrP₆ octahedron, angles 83 to 96°]. P1 has 3 P (2 at 2.21 and 1 at 2.24 Å) and 1 Cr at 2.31 Å. P2 has 2 P at 2.21 and 2.24 Å and 2 Cr at 2.26 and 2.36 Å. The shortest Cr–Cr distance is 3.13 Å.", "Formation energy: −0.309 eV per atom, from antiferromagnetic bcc Cr (space group Im-3m) and black P (space group Cmce; measured enthalpies usually start from red P or else from white P, which lies higher).", "Magnetism: no moments. No lower state came from starting with parallel or opposed spins.", "Band gap (OFR2): none, as the valence and conduction bands overlap, by at least 0.14 eV. The density of states at the Fermi level, averaged over about 0.1 eV, is 0.12 per eV per atom."]}, "run_times": {"this_calculation": ["VASP, OFR2 single point, 5 runs (10 atoms, light settings): from 2.1 min (36 k-points, spin-polarised) to 3.1 min (192 k-points) on 4 vCPUs, summing to 12 min.", "VASP, OFR2 single point, 21 runs: from 89 s (10 atoms, 192 k-points) to 25 min (20 atoms, 168 k-points, spin-polarised) on 16 vCPUs, summing to 2.4 h.", "The learned potential PET-OMat, finite-difference Hessian to precondition DFT's relaxation, 5 runs: from 11 s to 14 s (both of those: 20 atoms) on 4 vCPUs, summing to 61 s.", "VASP, OFR2 relaxation, 2 runs (10 atoms): 3.6 min (80 k-points, 6 steps) and 6.5 min (360 k-points, 4 steps) on 16 vCPUs (AMD EPYC).", "VASP, OFR2 relaxation, 3 runs (20 atoms): from 12 min (168 k-points, 5 steps) to 54 min (60 k-points, spin-polarised, 7 steps) on 32 vCPUs (AMD EPYC), summing to 1.8 h.", "VASP, OFR2 single point with band energies (10 atoms, 320 k-points, bands at 1,134 k-points): 17 min on 16 vCPUs (AMD EPYC).", "Together these used 104 vCPU-hours."]}}